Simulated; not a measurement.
{"pair": "Rb–Pb", "atomic_numbers": [37, 82], "series": ["Short-range repulsion between Rb and another atom", "Short-range repulsion between Pb and another atom"], "about": "The energy of two neutral atoms as they're pushed together, over that of the separate atoms in the same method. It sets how an ion scatters and slows in plasma etching, sputtering and implantation. Each value is that of the lowest electronic state found with the nuclei at rest. A real collision can be too fast to stay in that state, and can eject electrons, and in a solid the neighbours change the last few eV.", "method": "All-electron calculations in PySCF, spin-unrestricted, with scalar relativity (spin-free X2C), Gaussian nuclei, density fitting and no spin–orbit coupling. The basis is Dyall's uncontracted all-electron triple-zeta one, to which we added even-tempered diffuse functions, and d and f functions in its gaps. It has no counterpoise correction. Of the functionals, r²SCAN is the main one, and only ωB97M-V has a term for dispersion.", "search": "At each distance r²SCAN searched the spins and the numbers of filled σ, π, δ and φ orbitals, in the like double-zeta basis, with real orbitals and the symmetry C2v. It moved one electron at a time, tried the neighbouring distances' configurations and orbitals, and tried opposite spins on the two atoms. The other methods ranked up to twelve of its configurations within 2 eV of its lowest, in that basis. Its own lowest few and each of theirs were then run in the triple-zeta basis, where each method gives its lowest. They all start from r²SCAN's orbitals, so they can miss a state that it puts higher or lacks, as where Hartree–Fock would part the two spins further, or slide into another of the same symmetry. No solution's stability was tested, so one may be a saddle point, and too high. For each free atom, up to eight within 2 eV were run in every method. A d-block atom was also run from every high-spin filling of its s and d orbitals, and of their hybrids. Under about 100 eV, Hartree–Fock then made a like search of its own for the pair, and gives the lower of its two results. MP2 and CCSD(T) weren't run on that search's states.", "correlated_methods": "CCSD(T) is unrestricted MP2 in the triple-zeta basis, plus the difference between CCSD(T) and MP2 in the double-zeta one, without its highest empty orbitals. For the pair it's the lowest over the configurations that are lowest in r²SCAN, ωB97M-V or MP2. A run with an amplitude over 0.6 has broken down, and isn't counted, for the pair or for an atom. CCSD(T) also needs the same Hartree–Fock determinant in both bases. So under 100 eV it isn't given where a jump in the difference between their MP2 correlation energies suggests otherwise, as at about 0.2% of points. MP2 and CCSD(T) correlate the outer 23 of the 119 electrons, and are given only at distances where a gap still lies between those and the rest. In MP2 tests of four heavy pairs that freeze shallow shells, that raised the repulsion by up to 4% at 20 to 110 eV, and by up to 16% at a few eV.", "formulas": "ZBL, Kr–C and Molière aren't calculations of this pair. They're the general screened Coulomb formulas that simulators of sputtering and implantation use, with the last two on Firsov's screening length, as in SDTrimSP's manual (Mutzke et al., report IPP 2019-02).", "numerical_checks": "A sample of 89 pairs was searched again, about twice as widely. Atoms with open d shells are the hardest to search, and there is one such atom in 39 of those pairs, and two in 14. Of the sample's 1845 distances, the second search was over 0.05 eV lower at 5 (at worst by 0.08 eV, for Mg–La at 2.2 Å, or 4% of its energy of 2.11 eV), and the first at 4 (at worst by 0.12 eV, for Br–Zr at 2 Å, or 7.1% of its energy of -1.67 eV). At 24 test geometries of 12 pairs, a much finer grid, exact integrals on the same density, and dropping fewer nearly dependent functions each moved r²SCAN's repulsion by at most 0.004 eV, and at most 0.7%.", "lab_check": "This sort of pair hasn't been checked against measurements, which we have only for pairs of noble gases. Pairs of noble gases missed our check against 26 curves of 14 pairs, which were fitted to the scattering of fast beams between 1954 and 1974, and mostly come from one review (Leonas, Sov. Phys. Usp. 15, 266 (1973)). At the middles of those curves, from 0.4 to 78 eV, r²SCAN's closest approach is off by a mean 5.4% (the mark was 5%, the signed mean is +3.7% and the worst 13%), CCSD(T)'s by 5.4% and the ZBL formula's by 9.7%. In its changes between pairs, of a mean 0.61 Å, r²SCAN is off by 21% (the mark was a third), with the right sign in 219 of the 222 over 0.1 Å.", "doubts": ["All the methods lack spin–orbit coupling, which is strong in Pb. In rough tests of six pairs with W, Pt, Pb or Bi (smeared r²SCAN without spin, in the double-zeta basis), it raised the repulsion by 8 to 48% at 2 to 5 eV, and moved it by up to 5% near 35 eV, and by at most 0.6% over 200 eV. So the last few eV are probably too low, and the free atom's spin needn't be the real one's."], "free_atoms_in_r²SCAN": {"Rb": {"spin": 1, "highest_filled_level_eV": -2.49}, "Pb": {"spin": 2, "highest_filled_level_eV": -4.2}}, "energies_eV": [{"distance_Å": 0.35, "r²SCAN": 10322.7, "LDA": 10296.7, "PBE0": 10316.7, "ωB97M-V": 10322.3, "Hartree–Fock": 10340.4, "ZBL": 11113.4, "Kr–C": 9912.1, "Molière": 11369.6}, {"distance_Å": 0.4, "r²SCAN": 7130.4, "LDA": 7108.3, "PBE0": 7125.4, "ωB97M-V": 7130.1, "Hartree–Fock": 7146.6, "ZBL": 7635.6, "Kr–C": 6739.4, "Molière": 8087.3}, {"distance_Å": 0.45, "r²SCAN": 5016.5, "LDA": 4997.8, "PBE0": 5012.3, "ωB97M-V": 5016.6, "Hartree–Fock": 5027.8, "MP2": 5022.0, "CCSD(T)": 5023.0, "ZBL": 5395.3, "Kr–C": 4707.6, "Molière": 5872.7}, {"distance_Å": 0.5, "r²SCAN": 3580.6, "LDA": 3566.4, "PBE0": 3577.2, "ωB97M-V": 3580.7, "Hartree–Fock": 3588.1, "MP2": 3582.3, "CCSD(T)": 3583.3, "ZBL": 3899.7, "Kr–C": 3362.4, "Molière": 4329.8}, {"distance_Å": 0.6, "r²SCAN": 1959.4, "LDA": 1949.0, "PBE0": 1957.3, "ωB97M-V": 1959.6, "Hartree–Fock": 1966.1, "MP2": 1960.6, "CCSD(T)": 1961.5, "ZBL": 2147.5, "Kr–C": 1808.5, "Molière": 2431.0}, {"distance_Å": 0.7, "r²SCAN": 1156.2, "LDA": 1147.6, "PBE0": 1154.6, "ωB97M-V": 1156.3, "Hartree–Fock": 1163.1, "MP2": 1157.8, "CCSD(T)": 1158.6, "ZBL": 1246.7, "Kr–C": 1025.8, "Molière": 1406.9}, {"distance_Å": 0.8, "r²SCAN": 705.0, "LDA": 698.1, "PBE0": 703.9, "ωB97M-V": 705.2, "Hartree–Fock": 711.4, "MP2": 706.6, "CCSD(T)": 707.4, "ZBL": 752.8, "Kr–C": 604.4, "Molière": 831.7}, {"distance_Å": 0.9, "r²SCAN": 438.0, "LDA": 432.6, "PBE0": 437.2, "ωB97M-V": 438.2, "Hartree–Fock": 443.2, "MP2": 439.0, "CCSD(T)": 439.7, "ZBL": 469.1, "Kr–C": 365.9, "Molière": 499.6}, {"distance_Å": 1.0, "r²SCAN": 279.4, "LDA": 275.1, "PBE0": 278.8, "ωB97M-V": 279.6, "Hartree–Fock": 283.8, "MP2": 279.9, "CCSD(T)": 280.6, "ZBL": 300.1, "Kr–C": 226.0, "Molière": 303.8}, {"distance_Å": 1.1, "r²SCAN": 183.6, "LDA": 180.0, "PBE0": 183.1, "ωB97M-V": 183.8, "Hartree–Fock": 187.5, "MP2": 183.9, "CCSD(T)": 184.5, "ZBL": 196.5, "Kr–C": 141.7, "Molière": 186.7}, {"distance_Å": 1.2, "r²SCAN": 123.7, "LDA": 120.7, "PBE0": 123.4, "ωB97M-V": 123.9, "Hartree–Fock": 127.4, "MP2": 123.9, "CCSD(T)": 124.5, "ZBL": 131.3, "Kr–C": 89.88, "Molière": 115.6}, {"distance_Å": 1.3, "r²SCAN": 84.9, "LDA": 82.29, "PBE0": 84.65, "ωB97M-V": 85.04, "Hartree–Fock": 88.35, "MP2": 85.06, "CCSD(T)": 85.67, "ZBL": 89.44, "Kr–C": 57.51, "Molière": 72.14}, {"distance_Å": 1.4, "r²SCAN": 58.99, "LDA": 56.73, "PBE0": 58.82, "ωB97M-V": 59.13, "Hartree–Fock": 62.24, "MP2": 59.17, "CCSD(T)": 59.73, "ZBL": 61.97, "Kr–C": 37.07, "Molière": 45.27}, {"distance_Å": 1.5, "r²SCAN": 41.32, "LDA": 39.36, "PBE0": 41.22, "ωB97M-V": 41.45, "Hartree–Fock": 44.35, "MP2": 41.53, "CCSD(T)": 42.03, "ZBL": 43.61, "Kr–C": 24.03, "Molière": 28.55}, {"distance_Å": 1.6, "r²SCAN": 29.11, "LDA": 27.4, "PBE0": 29.06, "ωB97M-V": 29.22, "Hartree–Fock": 31.9, "MP2": 29.33, "CCSD(T)": 29.77, "ZBL": 31.11, "Kr–C": 15.66, "Molière": 18.09}, {"distance_Å": 1.8, "r²SCAN": 14.57, "LDA": 13.27, "PBE0": 14.58, "ωB97M-V": 14.64, "Hartree–Fock": 16.92, "MP2": 14.81, "CCSD(T)": 15.13, "ZBL": 16.42, "Kr–C": 6.726, "Molière": 7.344}, {"distance_Å": 2.0, "r²SCAN": 7.274, "LDA": 6.265, "PBE0": 7.325, "ωB97M-V": 7.308, "Hartree–Fock": 9.267, "MP2": 7.509, "CCSD(T)": 7.735, "ZBL": 9.006, "Kr–C": 2.927, "Molière": 3.019}, {"distance_Å": 2.2, "r²SCAN": 3.542, "LDA": 2.756, "PBE0": 3.614, "ωB97M-V": 3.535, "Hartree–Fock": 5.166, "MP2": 3.76, "CCSD(T)": 3.912, "ZBL": 5.087, "Kr–C": 1.287, "Molière": 1.253}, {"distance_Å": 2.4, "r²SCAN": 1.357, "LDA": 0.871, "PBE0": 1.491, "ωB97M-V": 1.585, "Hartree–Fock": 2.587, "MP2": 1.511, "CCSD(T)": 1.72, "ZBL": 2.937, "Kr–C": 0.571, "Molière": 0.525}, {"distance_Å": 2.6, "r²SCAN": -0.024, "LDA": -0.351, "PBE0": 0.12, "ωB97M-V": 0.198, "Hartree–Fock": 0.974, "MP2": 0.125, "CCSD(T)": 0.289, "ZBL": 1.723, "Kr–C": 0.255, "Molière": 0.221}, {"distance_Å": 2.8, "r²SCAN": -0.803, "LDA": -1.01, "PBE0": -0.649, "ωB97M-V": -0.6, "Hartree–Fock": 0.017, "MP2": -0.658, "CCSD(T)": -0.525, "ZBL": 1.024, "Kr–C": 0.114, "Molière": 0.094}], "closest_approach": {"about": "The turning point of a head-on collision with that energy in the centre-of-mass frame, by interpolating each method's energies.", "values": [{"energy_eV": 1, "distance_Å": {"r²SCAN": 2.443, "LDA": 2.383, "PBE0": 2.461, "ωB97M-V": 2.474, "Hartree–Fock": 2.596, "MP2": 2.462, "CCSD(T)": 2.489, "ZBL": 2.809, "Kr–C": 2.262, "Molière": 2.252}, "formulas'_errors_in_%_of_r²SCAN's_distance": {"ZBL": 15.0, "Kr–C": -7.4, "Molière": -7.8}, "of_the_methods_but_Hartree–Fock": {"spread_in_%_of_r²SCAN's_distance": 4.3, "against_ZBL": "all stop the atoms closer together"}}, {"energy_eV": 3, "distance_Å": {"r²SCAN": 2.241, "LDA": 2.181, "PBE0": 2.248, "ωB97M-V": 2.245, "Hartree–Fock": 2.362, "MP2": 2.257, "CCSD(T)": 2.272, "ZBL": 2.392, "Kr–C": 1.994, "Molière": 2.001}, "formulas'_errors_in_%_of_r²SCAN's_distance": {"ZBL": 6.7, "Kr–C": -11.0, "Molière": -10.7}, "of_the_methods_but_Hartree–Fock": {"spread_in_%_of_r²SCAN's_distance": 4.1, "against_ZBL": "all stop the atoms closer together"}}, {"energy_eV": 10, "distance_Å": {"r²SCAN": 1.909, "LDA": 1.877, "PBE0": 1.91, "ωB97M-V": 1.91, "Hartree–Fock": 1.974, "MP2": 1.916, "CCSD(T)": 1.923, "ZBL": 1.964, "Kr–C": 1.706, "Molière": 1.731}, "formulas'_errors_in_%_of_r²SCAN's_distance": {"ZBL": 2.9, "Kr–C": -10.6, "Molière": -9.3}, "of_the_methods_but_Hartree–Fock": {"spread_in_%_of_r²SCAN's_distance": 2.5, "against_ZBL": "all stop the atoms closer together"}}, {"energy_eV": 30, "distance_Å": {"r²SCAN": 1.591, "LDA": 1.575, "PBE0": 1.591, "ωB97M-V": 1.592, "Hartree–Fock": 1.619, "MP2": 1.594, "CCSD(T)": 1.598, "ZBL": 1.611, "Kr–C": 1.449, "Molière": 1.489}, "formulas'_errors_in_%_of_r²SCAN's_distance": {"ZBL": 1.2, "Kr–C": -9.0, "Molière": -6.4}, "of_the_methods_but_Hartree–Fock": {"spread_in_%_of_r²SCAN's_distance": 1.4, "against_ZBL": "all stop the atoms closer together"}}, {"energy_eV": 100, "distance_Å": {"r²SCAN": 1.256, "LDA": 1.249, "PBE0": 1.255, "ωB97M-V": 1.256, "Hartree–Fock": 1.266, "MP2": 1.256, "CCSD(T)": 1.258, "ZBL": 1.27, "Kr–C": 1.176, "Molière": 1.231}, "formulas'_errors_in_%_of_r²SCAN's_distance": {"ZBL": 1.2, "Kr–C": -6.3, "Molière": -2.0}, "of_the_methods_but_Hartree–Fock": {"spread_in_%_of_r²SCAN's_distance": 0.8, "against_ZBL": "all stop the atoms closer together"}}, {"energy_eV": 300, "distance_Å": {"r²SCAN": 0.984, "LDA": 0.98, "PBE0": 0.983, "ωB97M-V": 0.984, "Hartree–Fock": 0.987, "MP2": 0.984, "CCSD(T)": 0.985, "ZBL": 1.0, "Kr–C": 0.941, "Molière": 1.003}, "formulas'_errors_in_%_of_r²SCAN's_distance": {"ZBL": 1.7, "Kr–C": -4.4, "Molière": 1.9}, "of_the_methods_but_Hartree–Fock": {"spread_in_%_of_r²SCAN's_distance": 0.4, "against_ZBL": "all stop the atoms closer together"}}, {"energy_eV": 1000, "distance_Å": {"r²SCAN": 0.729, "LDA": 0.727, "PBE0": 0.729, "ωB97M-V": 0.729, "Hartree–Fock": 0.73, "MP2": 0.729, "CCSD(T)": 0.729, "ZBL": 0.743, "Kr–C": 0.705, "Molière": 0.765}, "formulas'_errors_in_%_of_r²SCAN's_distance": {"ZBL": 1.9, "Kr–C": -3.3, "Molière": 4.9}, "of_the_methods_but_Hartree–Fock": {"spread_in_%_of_r²SCAN's_distance": 0.3, "against_ZBL": "all stop the atoms closer together"}}, {"energy_eV": 3000, "distance_Å": {"r²SCAN": 0.528, "LDA": 0.527, "PBE0": 0.528, "ωB97M-V": 0.528, "Hartree–Fock": 0.528, "MP2": 0.528, "CCSD(T)": 0.528, "ZBL": 0.543, "Kr–C": 0.518, "Molière": 0.563}, "formulas'_errors_in_%_of_r²SCAN's_distance": {"ZBL": 2.8, "Kr–C": -1.9, "Molière": 6.6}, "of_the_methods_but_Hartree–Fock": {"spread_in_%_of_r²SCAN's_distance": 0.2, "against_ZBL": "all stop the atoms closer together"}}]}, "momentum_transfer_cross_section": {"about": "The classical scattering integral of 1 − cos θ over the impact area, at that energy in the centre-of-mass frame, by our own quadrature. A calculated curve counts only where it's positive, so the pair's attraction is left out. The nuclear stopping is the energy that the moving atom loses to one at rest, integrated over the impact area, and so is that area times half its loss in a head-on collision. It's for the elements' mean masses, and leaves out electronic stopping.", "values": [{"energy_eV": 100, "area_Å²": {"r²SCAN": 5.75, "LDA": 5.67, "PBE0": 5.74, "ωB97M-V": 5.76, "Hartree–Fock": 5.86, "MP2": 5.76, "CCSD(T)": 5.78, "ZBL": 5.83, "Kr–C": 4.93, "Molière": 5.32}, "formulas'_errors_in_%_of_r²SCAN's_area": {"ZBL": 1.4, "Kr–C": -14.4, "Molière": -7.5}, "nuclear_stopping": {"Rb on Pb": {"energy_in_the_laboratory_eV": 141, "eV_Å²": {"r²SCAN": 336.0, "ZBL": 341.0}}, "Pb on Rb": {"energy_in_the_laboratory_eV": 342, "eV_Å²": {"r²SCAN": 815.0, "ZBL": 826.0}}}}, {"energy_eV": 300, "area_Å²": {"r²SCAN": 3.58, "LDA": 3.56, "PBE0": 3.58, "ωB97M-V": 3.59, "Hartree–Fock": 3.61, "MP2": 3.59, "CCSD(T)": 3.59, "ZBL": 3.68, "Kr–C": 3.23, "Molière": 3.62}, "formulas'_errors_in_%_of_r²SCAN's_area": {"ZBL": 2.7, "Kr–C": -9.8, "Molière": 1.0}, "nuclear_stopping": {"Rb on Pb": {"energy_in_the_laboratory_eV": 424, "eV_Å²": {"r²SCAN": 628.0, "ZBL": 645.0}}, "Pb on Rb": {"energy_in_the_laboratory_eV": 1027, "eV_Å²": {"r²SCAN": 1520.0, "ZBL": 1560.0}}}}, {"energy_eV": 1000, "area_Å²": {"r²SCAN": 2.02, "LDA": 2.01, "PBE0": 2.02, "ωB97M-V": 2.02, "Hartree–Fock": 2.03, "MP2": 2.02, "CCSD(T)": 2.03, "ZBL": 2.09, "Kr–C": 1.88, "Molière": 2.19}, "formulas'_errors_in_%_of_r²SCAN's_area": {"ZBL": 3.4, "Kr–C": -7.2, "Molière": 8.1}, "nuclear_stopping": {"Rb on Pb": {"energy_in_the_laboratory_eV": 1412, "eV_Å²": {"r²SCAN": 1180.0, "ZBL": 1220.0}}, "Pb on Rb": {"energy_in_the_laboratory_eV": 3424, "eV_Å²": {"r²SCAN": 2860.0, "ZBL": 2960.0}}}}, {"energy_eV": 3000, "area_Å²": {"r²SCAN": 1.1, "LDA": 1.1, "PBE0": 1.1, "ωB97M-V": 1.1, "Hartree–Fock": 1.1, "MP2": 1.1, "CCSD(T)": 1.1, "ZBL": 1.16, "Kr–C": 1.05, "Molière": 1.25}, "formulas'_errors_in_%_of_r²SCAN's_area": {"ZBL": 5.1, "Kr–C": -4.7, "Molière": 13.2}, "nuclear_stopping": {"Rb on Pb": {"energy_in_the_laboratory_eV": 4237, "eV_Å²": {"r²SCAN": 1930.0, "ZBL": 2030.0}}, "Pb on Rb": {"energy_in_the_laboratory_eV": 10273, "eV_Å²": {"r²SCAN": 4680.0, "ZBL": 4920.0}}}}]}, "electronic_states": {"about": "In r²SCAN. The screening is the energy as a share of the bare nuclei's repulsion. The spin is the excess of electrons with one spin over those with the other, or 2S. Where S² is well over S(S + 1), the determinant mixes several spin states, and its spin needn't be the true ground state's. Other methods' spins are given where their lowest configuration's differs. A dipole is positive if the second atom's end is. The next configuration's energy is over the lowest's, and is given only where one that was run lies within 1 eV. It has to differ in its numbers of σ, π, δ or φ electrons, or of doubly filled orbitals.", "values": [{"distance_Å": 0.35, "screening": 0.0827, "electrons": "40 σ, 48 π, 23 δ, 8 φ", "spin": 1, "S²": 0.75, "highest_filled_level_eV": -3.54, "dipole_D": -1.96, "spin_in_other_methods": {"Hartree–Fock": 3}, "next_configuration_eV": 0.23, "starts_tried": 21}, {"distance_Å": 0.4, "screening": 0.0653, "electrons": "42 σ, 48 π, 22 δ, 7 φ", "spin": 3, "S²": 3.76, "highest_filled_level_eV": -3.17, "dipole_D": -2.75, "starts_tried": 24}, {"distance_Å": 0.45, "screening": 0.0517, "electrons": "42 σ, 50 π, 22 δ, 5 φ", "spin": 5, "S²": 8.76, "highest_filled_level_eV": -3.16, "dipole_D": -0.46, "next_configuration_eV": 0.3, "starts_tried": 21}, {"distance_Å": 0.5, "screening": 0.041, "electrons": "43 σ, 50 π, 22 δ, 4 φ", "spin": 5, "S²": 8.76, "highest_filled_level_eV": -3.72, "dipole_D": -1.01, "next_configuration_eV": 0.84, "starts_tried": 22}, {"distance_Å": 0.6, "screening": 0.0269, "electrons": "43 σ, 50 π, 22 δ, 4 φ", "spin": 5, "S²": 8.76, "highest_filled_level_eV": -2.98, "dipole_D": -1.37, "spin_in_other_methods": {"LDA": 3, "PBE0": 3, "ωB97M-V": 3, "Hartree–Fock": 3, "MP2": 3, "CCSD(T)": 3}, "next_configuration_eV": 0.04, "starts_tried": 29}, {"distance_Å": 0.7, "screening": 0.0185, "electrons": "44 σ, 51 π, 20 δ, 4 φ", "spin": 1, "S²": 0.78, "highest_filled_level_eV": -3.17, "dipole_D": -5.4, "next_configuration_eV": 0.13, "starts_tried": 18}, {"distance_Å": 0.8, "screening": 0.0129, "electrons": "44 σ, 51 π, 20 δ, 4 φ", "spin": 1, "S²": 0.76, "highest_filled_level_eV": -3.02, "dipole_D": -4.88, "next_configuration_eV": 0.79, "starts_tried": 15}, {"distance_Å": 0.9, "screening": 0.00902, "electrons": "44 σ, 51 π, 20 δ, 4 φ", "spin": 1, "S²": 0.76, "highest_filled_level_eV": -2.98, "dipole_D": -4.7, "starts_tried": 14}, {"distance_Å": 1.0, "screening": 0.0064, "electrons": "44 σ, 51 π, 20 δ, 4 φ", "spin": 1, "S²": 0.76, "highest_filled_level_eV": -3.03, "dipole_D": -4.89, "starts_tried": 14}, {"distance_Å": 1.1, "screening": 0.00462, "electrons": "44 σ, 51 π, 20 δ, 4 φ", "spin": 1, "S²": 0.76, "highest_filled_level_eV": -3.07, "dipole_D": -5.31, "starts_tried": 14}, {"distance_Å": 1.2, "screening": 0.0034, "electrons": "44 σ, 51 π, 20 δ, 4 φ", "spin": 1, "S²": 0.76, "highest_filled_level_eV": -3.06, "dipole_D": -5.82, "starts_tried": 14}, {"distance_Å": 1.3, "screening": 0.00253, "electrons": "44 σ, 51 π, 20 δ, 4 φ", "spin": 1, "S²": 0.76, "highest_filled_level_eV": -3.02, "dipole_D": -6.28, "starts_tried": 14}, {"distance_Å": 1.4, "screening": 0.00189, "electrons": "44 σ, 51 π, 20 δ, 4 φ", "spin": 1, "S²": 0.76, "highest_filled_level_eV": -2.96, "dipole_D": -6.64, "starts_tried": 14}, {"distance_Å": 1.5, "screening": 0.00142, "electrons": "44 σ, 51 π, 20 δ, 4 φ", "spin": 1, "S²": 0.76, "highest_filled_level_eV": -2.89, "dipole_D": -6.86, "starts_tried": 14}, {"distance_Å": 1.6, "screening": 0.00107, "electrons": "44 σ, 51 π, 20 δ, 4 φ", "spin": 1, "S²": 0.76, "highest_filled_level_eV": -2.83, "dipole_D": -6.97, "next_configuration_eV": 0.92, "starts_tried": 14}, {"distance_Å": 1.8, "screening": 0.0006, "electrons": "44 σ, 51 π, 20 δ, 4 φ", "spin": 1, "S²": 0.76, "highest_filled_level_eV": -2.72, "dipole_D": -7.04, "next_configuration_eV": 0.78, "starts_tried": 14}, {"distance_Å": 2.0, "screening": 0.000333, "electrons": "44 σ, 51 π, 20 δ, 4 φ", "spin": 1, "S²": 0.75, "highest_filled_level_eV": -2.63, "dipole_D": -7.09, "next_configuration_eV": 0.58, "starts_tried": 14}, {"distance_Å": 2.2, "screening": 0.000178, "electrons": "44 σ, 51 π, 20 δ, 4 φ", "spin": 1, "S²": 0.75, "highest_filled_level_eV": -2.56, "dipole_D": -7.24, "spin_in_other_methods": {"Hartree–Fock": 3}, "next_configuration_eV": 0.2, "starts_tried": 16}, {"distance_Å": 2.4, "screening": 7.45e-05, "electrons": "45 σ, 50 π, 20 δ, 4 φ", "spin": 3, "S²": 3.76, "highest_filled_level_eV": -2.94, "dipole_D": -5.07, "spin_in_other_methods": {"ωB97M-V": 1}, "next_configuration_eV": 0.28, "starts_tried": 17}, {"distance_Å": 2.6, "screening": -1.44e-06, "electrons": "45 σ, 50 π, 20 δ, 4 φ", "spin": 3, "S²": 3.76, "highest_filled_level_eV": -3.09, "dipole_D": -6.59, "next_configuration_eV": 0.71, "starts_tried": 15}, {"distance_Å": 2.8, "screening": -5.15e-05, "electrons": "45 σ, 50 π, 20 δ, 4 φ", "spin": 3, "S²": 3.76, "highest_filled_level_eV": -3.22, "dipole_D": -7.65, "starts_tried": 14}]}, "convergence_with_the_basis": [{"distance_Å": 0.5, "r²SCAN_eV": {"double_zeta": 3611.4, "triple_zeta": 3580.6, "quadruple_zeta": 3576.9}, "triple_over_quadruple_in_%": 0.1}, {"distance_Å": 1.0, "r²SCAN_eV": {"double_zeta": 282.2, "triple_zeta": 279.4, "quadruple_zeta": 278.4}, "triple_over_quadruple_in_%": 0.4}, {"distance_Å": 1.6, "r²SCAN_eV": {"double_zeta": 29.55, "triple_zeta": 29.11, "quadruple_zeta": 28.94}, "triple_over_quadruple_in_%": 0.6}, {"distance_Å": 2.2, "r²SCAN_eV": {"double_zeta": 3.605, "triple_zeta": 3.542, "quadruple_zeta": 3.493}, "triple_over_quadruple_in_%": 1.4}], "against_VASP": {"about": "How close VASP's PAW files can come. These are other runs than those above: r²SCAN without spin and with Fermi smearing of 0.3 eV, for the pair and its atoms, so that both codes treat spin and occupations alike. The values are free energies. VASP had its PBE-made files, a cubic box of 11 Å and the stated cutoff. Its error is against PySCF with all electrons, and includes those of its frozen cores, its overlapping spheres, its cutoff and its box, and that of PySCF's basis. The box's reached 3.5% in tests with Cs, at 3 eV. VASP's error is given as a percentage only where the all-electron repulsion is over 3 eV. A null is a run that didn't converge or finish, as VASP's may not where its spheres overlap far.", "values": [{"distance_Å": 1.1, "all_electrons_eV": 183.5, "VASP_eV": {"Rb_pv and Pb at 400 eV": 42.64, "Rb_sv and Pb_d at 400 eV": 159.4, "Rb_sv_GW and Pb_sv_GW at 900 eV": 199.7}, "error_in_%": {"Rb_pv and Pb at 400 eV": -76.8, "Rb_sv and Pb_d at 400 eV": -13.1, "Rb_sv_GW and Pb_sv_GW at 900 eV": 8.8}}, {"distance_Å": 1.2, "all_electrons_eV": 123.6, "VASP_eV": {"Rb_pv and Pb at 400 eV": 31.66, "Rb_sv and Pb_d at 400 eV": 114.8, "Rb_sv_GW and Pb_sv_GW at 900 eV": 135.9}, "error_in_%": {"Rb_pv and Pb at 400 eV": -74.4, "Rb_sv and Pb_d at 400 eV": -7.1, "Rb_sv_GW and Pb_sv_GW at 900 eV": 9.9}}, {"distance_Å": 1.3, "all_electrons_eV": 84.78, "VASP_eV": {"Rb_pv and Pb at 400 eV": 24.29, "Rb_sv and Pb_d at 400 eV": 83.55, "Rb_sv_GW and Pb_sv_GW at 900 eV": 91.04}, "error_in_%": {"Rb_pv and Pb at 400 eV": -71.4, "Rb_sv and Pb_d at 400 eV": -1.5, "Rb_sv_GW and Pb_sv_GW at 900 eV": 7.4}}, {"distance_Å": 1.4, "all_electrons_eV": 58.87, "VASP_eV": {"Rb_pv and Pb at 400 eV": 19.26, "Rb_sv and Pb_d at 400 eV": 60.28, "Rb_sv_GW and Pb_sv_GW at 900 eV": 61.25}, "error_in_%": {"Rb_pv and Pb at 400 eV": -67.3, "Rb_sv and Pb_d at 400 eV": 2.4, "Rb_sv_GW and Pb_sv_GW at 900 eV": 4.0}}, {"distance_Å": 1.5, "all_electrons_eV": 41.19, "VASP_eV": {"Rb_pv and Pb at 400 eV": 15.7, "Rb_sv and Pb_d at 400 eV": 42.98, "Rb_sv_GW and Pb_sv_GW at 900 eV": 41.8}, "error_in_%": {"Rb_pv and Pb at 400 eV": -61.9, "Rb_sv and Pb_d at 400 eV": 4.3, "Rb_sv_GW and Pb_sv_GW at 900 eV": 1.5}}, {"distance_Å": 1.6, "all_electrons_eV": 28.97, "VASP_eV": {"Rb_pv and Pb at 400 eV": 13.0, "Rb_sv and Pb_d at 400 eV": 30.37, "Rb_sv_GW and Pb_sv_GW at 900 eV": 29.0}, "error_in_%": {"Rb_pv and Pb at 400 eV": -55.1, "Rb_sv and Pb_d at 400 eV": 4.8, "Rb_sv_GW and Pb_sv_GW at 900 eV": 0.1}}, {"distance_Å": 1.8, "all_electrons_eV": 14.43, "VASP_eV": {"Rb_pv and Pb at 400 eV": 8.869, "Rb_sv and Pb_d at 400 eV": 15.01, "Rb_sv_GW and Pb_sv_GW at 900 eV": 14.42}, "error_in_%": {"Rb_pv and Pb at 400 eV": -38.5, "Rb_sv and Pb_d at 400 eV": 4.0, "Rb_sv_GW and Pb_sv_GW at 900 eV": -0.1}}, {"distance_Å": 2.0, "all_electrons_eV": 7.135, "VASP_eV": {"Rb_pv and Pb at 400 eV": 5.65, "Rb_sv and Pb_d at 400 eV": 7.42, "Rb_sv_GW and Pb_sv_GW at 900 eV": 7.212}, "error_in_%": {"Rb_pv and Pb at 400 eV": -20.8, "Rb_sv and Pb_d at 400 eV": 4.0, "Rb_sv_GW and Pb_sv_GW at 900 eV": 1.1}}, {"distance_Å": 2.2, "all_electrons_eV": 3.393, "VASP_eV": {"Rb_pv and Pb at 400 eV": 3.229, "Rb_sv and Pb_d at 400 eV": 3.579, "Rb_sv_GW and Pb_sv_GW at 900 eV": 3.491}, "error_in_%": {"Rb_pv and Pb at 400 eV": -4.9, "Rb_sv and Pb_d at 400 eV": 5.5, "Rb_sv_GW and Pb_sv_GW at 900 eV": 2.9}}, {"distance_Å": 2.4, "all_electrons_eV": 1.431, "VASP_eV": {"Rb_pv and Pb at 400 eV": 1.58, "Rb_sv and Pb_d at 400 eV": 1.574, "Rb_sv_GW and Pb_sv_GW at 900 eV": 1.536}}]}, "run_times": ["a free atom's levels in PySCF, in r²SCAN and then Hartree–Fock, to choose its frozen core, 2 runs (1 atoms): 5 to 9 s each on 16 vCPUs (AMD EPYC).", "all-electron runs of a free atom in PySCF: a search of its configurations in r²SCAN, and then LDA, PBE0, ωB97M-V, Hartree–Fock, MP2 and CCSD(T), 2 runs (1 atoms): 30 to 84 s each on 16 vCPUs (AMD EPYC).", "all-electron runs of the pair at each distance in PySCF: a search of its configurations in r²SCAN, and then LDA, PBE0, ωB97M-V, Hartree–Fock, MP2 and CCSD(T) (2 atoms): 8,408 s on 32 vCPUs (AMD EPYC).", "a search of the pair's configurations, in all-electron Hartree–Fock in PySCF (2 atoms): 3,832 s on 32 vCPUs (AMD EPYC).", "all-electron r²SCAN single points without spin in PySCF, of the pair and its atoms (2 atoms): 441 s on 16 vCPUs (Intel Xeon)."]}